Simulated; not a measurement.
{"formula": "RbPdPbBi", "space_group": "R3m", "property": "relaxed structure and formation energy", "method": {"name": "r²SCAN+rVV10", "program": "dft"}, "notes": ["A learned potential took the relaxation's first steps, and DFT finished it. No distortion of lower symmetry was looked for, except any that an order of spins or orbitals brings, so the crystal may be unstable against one.", "The values with spin–orbit coupling rest on a further run, with no atom moved. All the others leave it out.", "The hull is built from a list of measured and predicted phases of these elements, in the same method. Most of those were relaxed by a learned potential and then loosely by DFT, which in a few left the potential's cell as it was.", "In our tests the cohesive energies of 22 transition metals missed by 0.4 eV per atom on average, and a compound carries its elements' errors in proportion.", "Without spin–orbit coupling, which lowers free atoms of Tl, Pb, Bi and Po, the cohesive energy is too high.", "The states at the Fermi level are averaged over about 0.1 eV.", "The formation energy is relative to bcc Rb, fcc Pd (ferromagnetic in r²SCAN+rVV10, unlike the real metal; the moments lower that metal by about 10 meV per Pd atom), fcc Pb and rhombohedral Bi.", "Our list of phases has no other structure of this formula, so none was compared."], "structure": {"cell": {"a": 4.646, "c": 20.992}, "sites": [["Rb", "3a", 0, 0, 0], ["Pd", "3a", 0, 0, 0.1765], ["Pb", "3a", 0, 0, 0.7908], ["Bi", "3a", 0, 0, 0.5465]], "relaxed_in": "r²SCAN+rVV10", "before_relaxation": {"source": "a calculated one from the Alexandria database", "space_group": "R3m", "cell": {"a": 4.709, "c": 21.684}, "sites": [["Rb", "3a", 0, 0, 0], ["Pd", "3a", 0, 0, 0.1775], ["Pb", "3a", 0, 0, 0.7919], ["Bi", "3a", 0, 0, 0.5462]]}}, "values": {"formation_energy_eV_per_atom": -0.344, "energy_above_hull_meV_per_atom": 43, "cohesive_energy_eV_per_atom": 3.08, "band_gap_eV": 0.0, "states_at_fermi_level_per_eV_per_atom": 0.26, "unenhanced_sommerfeld_coefficient_mJ_per_K2_per_mol_of_atoms": 0.6, "density_g_per_cm3": 7.72, "volume_Å3_per_atom": 32.7, "magnetic_order": "none", "formation_energy_with_spin_orbit_eV_per_atom": -0.339, "band_gap_with_spin_orbit_eV": 0.0, "states_at_fermi_level_with_spin_orbit_per_eV_per_atom": 0.23, "dimensions_of_bonding": 3, "is_polar": true, "nearest_neighbours_Å": {"Pd–Bi": 2.79, "Pd–Pb": 2.9, "Rb–Bi": 3.68}, "neighbours": {"Rb": "3 Bi at 3.68 Å, 1 Pd at 3.70 Å, 3 Pb at 3.74 Å and 6 Rb at 4.65 Å [3 more Pd at 4.25 Å]", "Pd": "3 Bi at 2.79 Å, 3 Pb at 2.90 Å and 1 Rb at 3.70 Å", "Pb": "3 Pd at 2.90 Å, 3 Bi at 3.27 Å and 3 Rb at 3.74 Å [1 more Rb at 4.39 Å]", "Bi": "3 Pd at 2.79 Å, 3 Pb at 3.27 Å and 3 Rb at 3.68 Å"}, "lowest_mixture_of_other_formulas": [{"formula": "RbBi", "space_group": "P2_1/c", "share_of_atoms": 0.5, "formation_energy_eV_per_atom": -0.483, "structure_is_from": "the Materials Project"}, {"formula": "PdPb", "space_group": "Pnma", "share_of_atoms": 0.5, "formation_energy_eV_per_atom": -0.291, "structure_is_by_analogy": true}], "energy_above_that_mixture_meV_per_atom": 43}, "notes_on_the_results": {"notes": ["No moments survive from a start with parallel spins.", "Its electrons could fill whole bands, but these overlap the next by at least 0.96 eV."], "on_the_method": {"known_error": "On compounds with a large volume per atom in our tests, it missed measured formation enthalpies by 0.06 eV per atom and volumes by 1.7% on average. Its competing phases and elements may have used any of our builds. Put on one zero, their energies agreed within 0.13 meV per atom in nine of ten, but about one magnetic run in fifty ended in another state."}}, "run_times": {"relaxation_and_ground_state": ["The learned potential PET-MAD, first guess at the structure, which DFT may not use (4 atoms): 14 s on 4 vCPUs (AMD EPYC).", "r²SCAN+rVV10 single point, 3 runs (4 atoms): from 5 s (256 k-points, light settings) to 11 s (108 k-points, spin-polarised) on 4 vCPUs (Intel Xeon), summing to 24 s.", "r²SCAN+rVV10 relaxation (4 atoms, 320 k-points, 5 steps): 14 s on 4 vCPUs (Intel Xeon).", "r²SCAN+rVV10 relaxation (4 atoms, 1,936 k-points, 7 steps): 51 s on 16 vCPUs (Intel Xeon).", "r²SCAN+rVV10 single point with band energies (4 atoms, 392 k-points, bands at 168 k-points): 31 s on 4 vCPUs (Intel Xeon).", "r²SCAN+rVV10 single point with density of states (4 atoms, 1,323 k-points): 11 s on 16 vCPUs (Intel Xeon).", "r²SCAN+rVV10+SOC single point with density of states (4 atoms, 1,323 k-points): 34 s on 16 vCPUs (Intel Xeon).", "Together these used 31 vCPU-minutes."]}}